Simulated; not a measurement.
{"material": "amorphous Si₆₇Zr₁₇Al₉Mg₇ oxynitride with 28% N", "nominal_atomic_percent": {"Al": 3.39, "Mg": 2.64, "N": 17.45, "O": 44.87, "Si": 25.25, "Zr": 6.41}, "how_its_cells_were_made": "The learned potential PET-MAD-S 1.6 cooled 6 melts of about 100 atoms (starting temperature 3700 to 4500 K) at 81 to 99 K/ps, with its pressure corrected to DFT's, to 45% of their starting temperature, and then to 300 K in a few ps. VASP, in r²SCAN+rVV10 without spin, then relaxed each glass's atoms and volume at 0 K. Springs kept the hot anions from pairing. So fast a quench leaves more disorder than a real glass has, and the composition may really crystallise or unmix.", "cell": "Number 1 of 6. One cell's values scatter about the glass's.", "atoms_in_the_cell": {"Al": 3, "Mg": 3, "N": 17, "O": 44, "Si": 25, "Zr": 6}, "structure": {"method": "A learned potential's quench, last relaxed in r²SCAN+rVV10 by our DFT code.", "cubic_cell_side_angstrom": 10.837, "positions_angstrom": {"Al": [[6.03, 4.43, 3.59], [6.36, 2.78, 7.55], [0.8, 8.35, 7.03]], "Mg": [[3.78, 3.62, 1.93], [2.32, 0.95, 4.14], [3.23, 3.93, 9.52]], "N": [[0.85, 1.91, 3.06], [0.46, 6.68, 7.77], [0.6, 6.12, 0.35], [4.98, 1.51, 7.46], [3.36, 5.25, 0.35], [2.94, 2.51, 5.48], [6.17, 5.34, 10.35], [2.53, 9.96, 0.4], [9.28, 4.76, 1.29], [8.34, 10.59, 0.47], [9.58, 2.39, 4.84], [5.35, 7.38, 0.64], [3.5, 1.41, 2.15], [10.24, 10.68, 4.0], [3.49, 9.96, 8.64], [8.7, 6.39, 4.3], [2.43, 1.94, 9.9]], "O": [[5.01, 9.18, 6.61], [1.97, 9.92, 3.05], [5.32, 4.2, 7.37], [3.04, 0.08, 6.1], [4.86, 0.84, 4.61], [0.96, 9.15, 8.78], [4.74, 6.6, 6.55], [9.18, 2.04, 2.19], [6.75, 9.26, 1.4], [6.31, 7.59, 3.45], [8.77, 7.8, 1.68], [1.85, 5.11, 5.81], [9.92, 9.03, 10.52], [10.67, 4.6, 3.59], [7.16, 3.07, 0.81], [4.88, 3.03, 10.29], [6.63, 4.97, 5.22], [5.75, 0.33, 10.6], [7.7, 3.93, 3.25], [5.21, 2.96, 3.23], [7.8, 7.8, 10.16], [4.29, 4.81, 4.85], [6.29, 0.74, 2.36], [7.8, 2.78, 6.51], [0.15, 8.11, 3.1], [4.39, 9.18, 2.47], [0.98, 3.66, 1.25], [10.79, 0.95, 10.3], [5.86, 7.58, 8.62], [8.57, 0.2, 6.15], [10.21, 1.74, 7.45], [5.22, 5.17, 2.21], [7.06, 7.59, 6.15], [0.08, 10.47, 1.53], [10.42, 3.8, 9.86], [2.53, 7.54, 1.75], [2.42, 8.48, 6.51], [1.61, 4.14, 8.18], [7.18, 2.98, 9.05], [2.29, 7.58, 10.01], [8.21, 9.08, 4.45], [2.39, 4.16, 3.36], [10.21, 4.59, 6.59], [10.33, 9.04, 6.17]], "Si": [[8.32, 8.8, 0.52], [4.97, 5.73, 0.72], [6.42, 3.61, 10.29], [5.27, 5.16, 6.11], [8.37, 3.44, 1.84], [4.08, 1.4, 6.01], [6.75, 0.08, 0.97], [10.67, 4.56, 0.41], [0.82, 5.14, 7.09], [5.71, 7.8, 7.02], [2.89, 9.14, 1.86], [9.98, 10.64, 0.19], [7.56, 7.61, 4.58], [2.82, 4.08, 5.0], [4.97, 1.39, 3.07], [9.07, 1.73, 6.3], [2.4, 9.26, 9.68], [9.34, 9.91, 5.26], [6.36, 7.03, 10.06], [10.08, 1.52, 3.51], [3.47, 9.59, 6.97], [2.26, 6.53, 0.5], [0.3, 9.67, 2.98], [0.91, 3.59, 2.91], [5.67, 8.24, 2.09]], "Zr": [[1.87, 1.16, 0.97], [0.09, 7.4, 9.59], [0.56, 2.41, 8.88], [4.31, 0.99, 9.37], [9.84, 6.46, 2.68], [8.87, 4.38, 5.12]]}}, "density": {"method": "The volume that VASP's r²SCAN+rVV10 gave after the learned potential's quench.", "known_error": "It was 4% from the measured density (root mean square) in 45 oxide glasses and dense films.", "g_per_cm3": 3.06}, "thermal_conductivity": {"method": "Calculated by the harmonic theory of Allen and Feldman, in r²SCAN+rVV10 without spin, by our plane-wave PAW DFT code. That relaxed the cell's atoms again at its volume, to 0.003 eV/Å, and found its force constants by perturbation theory, at 500 eV and Γ. They were interpolated to 4×4×4 wavevectors, with the long-ranged forces of the Born charges. A mode's diffusivity sums its couplings to the others by the heat flux, and we gave that sum's delta function a Gaussian's standard deviation of 1.5 meV, which is four spacings of the lower half of the modes. The modes have Bose–Einstein statistics, and the structure is frozen at every temperature. Anharmonicity, the long free paths of sound waves, any electrons' heat and a film's interfaces are left out.", "known_error": "It usually reads low, and it failed its check on films. For about 55 bulk oxide glasses at room temperature, it gave a median 0.8 of the measured value, and 0.65 to 1.1 for eight in ten. About a quarter of those were measured as diffusivities, which we multiplied by our own heat capacities. For 19 oxide and nitride films the median was 0.8 too, but that range was 0.5 to 1.6, and it predicted the changes between one laboratory's films no better than assuming none. In–Zn and In–Ga–Zn oxides read 0.45 to 0.75, and no oxide of Hf or Zr could be checked. Other temperatures are nearly unchecked, and the cold values can be much lower still, as Si₃N₄'s was at 100 K.", "at_300_k_w_per_m_k": 0.936, "along_x_y_and_z_at_300_k_w_per_m_k": [0.927, 0.957, 0.925], "by_temperature_w_per_m_k": {"100 K": 0.436, "150 K": 0.628, "200 K": 0.764, "250 K": 0.862, "300 K": 0.936, "400 K": 1.04, "500 K": 1.1, "600 K": 1.14}}, "dielectric_response": {"method": "Perturbation theory in r²SCAN+rVV10 by our DFT code, on a shifted 2×2×2 mesh, with the ions' part from the harmonic modes at Γ. One soft mode can dominate that part in a cell.", "known_error": "These weren't themselves checked against measurements. In 356 oxide cells both constants were a median 2% above those of a method in VASP, whose static constant erred by about 25% against measured oxides. That one was 1.6 to 1.8 times too high for five of nine films with much La or Zr, and only 0.4 to 0.6 of the four highest measured constants, those of Nb₂O₅, SrTa₂O₆, LaLuO₃ and a bismuth borate.", "electronic_dielectric_constant": 3.13, "static_dielectric_constant": 7.62, "mean_born_charges_e": {"Al": 2.79, "Mg": 2.01, "N": -2.29, "O": -1.93, "Si": 3.32, "Zr": 4.38}}, "run_times": ["r²SCAN+rVV10 relaxation, perturbation theory with a field and Allen–Feldman sums in our DFT code (98 atoms): 500 s on 16 vCPUs (AMD EPYC)."]}